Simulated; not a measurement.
{"formula": "CaAuSi", "space_group": "P-6m2", "property": "Bader charges", "method": {"name": "r²SCAN, with Bader's analysis of the density", "program": "our DFT code", "known_error": "In our tests on over 100 crystals, our DFT code's and VASP's mean charges of an element differed by 0.01 e in the median, and by about 0.3 e at most, in perchlorates, where our DFT code's match a calculation with all the electrons."}, "notes": ["A Bader charge is not an oxidation state: in a salt it's usually smaller, and in an alloy it also counts how the atoms share the space.", "Our own script averages the atoms' charges, and gives any maximum of the density on a bond between two like atoms of a non-metal or metalloid to those atoms.", "Electrons between the atoms, as in an electride, count as an atom's unless the density has a maximum there.", "The values leave out spin–orbit coupling."], "structure": {"cell": {"a": 4.249, "c": 4.189}, "sites": [["Ca", "1a", 0, 0, 0], ["Au", "1d", "1/3", "2/3", 0.5], ["Si", "1f", "2/3", "1/3", 0.5]], "relaxed_in": "r²SCAN", "starting_structure": "a calculated one from the Materials Project"}, "values": {"mean_charges_e": {"Ca": 1.46, "Au": -1.43, "Si": -0.04}, "mean_basin_volumes_Å3": {"Ca": 13.8, "Au": 30.0, "Si": 21.7}}, "ground_state": {"method": "r²SCAN", "program": "our DFT code", "energy_above_hull_meV_per_atom": 30, "magnetic_order": "none"}, "notes_on_the_results": {"notes": ["The remaining notes are on the crystal's structure and ground state.", "The crystal lies 30 meV per atom above another structure of this formula, one from OQMD in space group Imm2."]}, "run_times": {"this_property": ["Our DFT code, r²SCAN single point with Bader charges (3 atoms, 16×16×16 k-mesh): 12 s on 4 vCPUs (AMD EPYC)."]}}